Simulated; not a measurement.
{"formula": "BiInSn2S5", "space_group": "Cmc2_1", "property": "second-order optical susceptibility", "method": {"name": "r²SCAN perturbation theory to third order, for the electrons at low frequency with the ions held, on the structure from r²SCAN+rVV10", "program": "The DFT code, with our own scripts for the figures over directions", "known_error": "In our tests on CdTe, ZnGeP₂, GaAs and ZnO, whose gaps in r²SCAN are under 1.5 eV, the largest entries were 1.2, 1.2, 1.35 and 3.2 times those measured with infrared light (ZnO's by Zu et al., arXiv:2304.14532), and a smaller entry was far rougher."}, "notes": ["The response has local fields but no excitons, and keeps r²SCAN's own gap, which is about 1.5 eV on its k-mesh, though a mesh can miss the band edges.", "d is half of χ⁽²⁾, in Voigt's notation with x, y and z along a, b and c. Symmetry, and Kleinman's at low frequency, gives the entries that aren't listed, and all change sign in the inverted crystal.", "A powder's d is Kurtz and Perry's root mean square over orientations, which ignores phase matching. The largest d is a size, without its sign.", "If spin–orbit coupling, which this response leaves out, makes the real gap narrower than r²SCAN's is without it, the electrons' response is probably larger.", "Where a cation has a lone pair, as Pb, Bi and Sn can, r²SCAN can greatly overstate the polar distortion, as it did in PbTiO₃ and Sn₂P₂S₆.", "The tests that give the known error had no compound of Bi.", "The remaining notes are on the crystal's structure and ground state.", "Without spin–orbit coupling, the gap in r²SCAN+rVV10 of a compound of Pb, Bi or Po can be far wider than the real one, as it is in PbTe and Bi₂Te₃.", "With spin–orbit coupling a gap in r²SCAN+rVV10 is usually too narrow, so it needn't be nearer the real one than the gap without."], "caution": "Some of these results are doubtful; see the notes after them.", "structure": {"cell": {"a": 3.944, "b": 17.639, "c": 12.888}, "sites": [["Bi", "4a", 0, 0.2023, 0], ["In", "4a", 0, 0.4598, 0.4087], ["Sn", "4a", 0, 0.1331, 0.292], ["Sn", "4a", 0, 0.1327, 0.646], ["S", "4a", 0, 0.0361, 0.0248], ["S", "4a", 0, 0.2875, 0.6574], ["S", "4a", 0, 0.3219, 0.3503], ["S", "4a", 0, 0.3567, 0.0042], ["S", "4a", 0, 0.4682, 0.749]], "relaxed_in": "r²SCAN+rVV10", "starting_structure": "a calculated one from the Alexandria database"}, "values": {"powder_d_pm_per_V": 71.0, "largest_d_with_pump_and_harmonic_polarised_alike_pm_per_V": 119, "light_polarised_for_that_d": "at θ = 46° from z and φ = 0° from x", "d_pm_per_V": {"d31": 85.2, "d33": 81.8, "d32": -4.27}, "refractive_indices_for_light_polarised": {"along a": 3.47, "along b": 3.114, "along c": 3.296}, "miller_ratio_pm_per_V": 0.074}, "ground_state": {"method": "r²SCAN+rVV10", "program": "dft", "energy_above_hull_meV_per_atom": 62, "magnetic_order": "none"}, "notes_on_the_results": {"notes": ["Miller's ratio is the powder's d over the cube of the mean linear susceptibility. The run bounds its own numerical error at 0.25 pm/V in an entry of d.", "A polar vibration, at 17i cm⁻¹, is too near zero to tell whether the crystal would distort."]}, "run_times": {"this_property": ["r²SCAN DFPT Raman tensors and χ⁽²⁾ with their ground state (18 atoms, 24 k-points, 192-point k-mesh for the density and further k-points of its own for the field's response): 21 min on 16 vCPUs (Intel Xeon)."]}}